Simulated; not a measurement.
{"formula": "AlAs", "space_group": "F-43m", "property": "the optical frequencies, with the atoms that move in each", "method": {"name": "lattice dynamics at Γ, starting from the crystal as relaxed in vdW-DF-cx", "program": "VASP 6.6.1", "run_in": "vdW-DF-cx", "as_run": ["VASP calculated the vibrations at Γ from displacements in vdW-DF-cx, for the relaxed crystal."], "in_general": "The harmonic frequencies at the zone centre of the primitive cell are calculated in the ground state's own method and magnetic order, for a metal or an insulator. They leave out the longitudinal shift, anharmonicity and the rest of the zone, so they can't show that a crystal is stable. Against 15 or more crystals' measurements, r²SCAN's and HSE06's highest frequency was typically 2 or 3% off, more if soft. Our DFT code gives the force constants, or VASP the forces on displaced atoms, from which our own scripts take them. The scripts impose the crystal's symmetry and the acoustic sum rule, and find the modes."}, "notes": ["VASP calculated the vibrations at Γ from displacements in vdW-DF-cx, for the relaxed crystal."], "structure": {"cell": {"a": 5.684}, "sites": [["Al", "4a", 0, 0, 0], ["As", "4c", 0.25, 0.25, 0.25]], "relaxed_in": "vdW-DF-cx", "starting_structure": "a measured one from the Crystallography Open Database"}, "values": {"lowest_optical_vibration_at_Γ_in_cm⁻¹": 352, "highest_vibration_at_Γ_without_the_longitudinal_shift_in_cm⁻¹": 352}, "notes_on_the_results": {"notes": ["Optical vibrations at Γ in cm⁻¹: 352 (×3). Its kinetic energy is 74% Al and 26% As. In a polar crystal these are the transverse frequencies.", "Each element's frequency in cm⁻¹, if one of its atoms moved in every primitive cell, all in step, with the other atoms held, as a root mean square over sites and directions: Al 302 and As 181. The root mean square of all the frequencies at Γ, with the three acoustic ones as zero, is 249 cm⁻¹."]}, "run_times": {"this_calculation": ["VASP, vdW-DF-cx forces in one displaced cell for Γ phonons, 2 runs (2 atoms, 7×7×7 k-mesh): 22 to 23 s each on 16 vCPUs (AMD EPYC)."]}}